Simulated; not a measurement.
{"series": "Core levels after a step on TiN(111), with a full layer of NH in the places of the next N: a precursor of Si binds at N–H and loses Cl as HCl", "what_changes": "the rest of the precursor", "about": "These values are gathered from the members' own records, and the series may have further members that aren't given here. A pair of members is compared in the methods that have both. The methods disagree on it if two put it in opposite orders, each by more than any stated margin, and it's otherwise too close to tell if one is within that margin. Signs are counted likewise. A percentage is null where the mean size is within the margin. Agreement between methods doesn't show that they're right.", "quantities": [{"quantity": "Si 2p3/2 binding energy from the Fermi level, in eV", "methods_and_checks": ["Plane-wave PAW DFT in VASP 6.6.1, as the difference of total energies with and without a core hole, corrected on a surface for the hole's periodic images. Each functional takes the same structure, which r²SCAN+rVV10 in our DFT code relaxed, mostly from a learned potential's proposal. Each element's binding energies are tied to one measured line, so the functionals' agreement on their size shows little, and it's their changes between members that test them. The runs have a frozen core, and on our test molecules r²SCAN's 2p shifts of Al, Si, P and S were on average 6 to 7% larger than all-electron PySCF's, by up to 0.6 eV, and some metals' were off by as large a share or more. A small shift whose initial- and final-state parts nearly cancel can be off by a larger one. A member with unlike atoms of an element gives the sort that its note names. Unless the quantity names an element, that atom can be of another element from one member to the next, as the one that binds comes first. Outside metals each face has its own zero, its vacuum level, so a change of binding energy between faces includes that of their potentials, and spectra wouldn't show it as it stands. Members can differ in their site and coverage, and their own records have the known errors."], "members": [{"member": "SiCl₄", "note": "2p3/2 of Si in Cl3Si, bonded to 3 Cl, and to N of the surface; its sort is unchecked against measurements", "r²SCAN": 102.95, "RPBE": 102.67, "PBEsol": 102.68}, {"member": "SiH₂Cl₂", "note": "2p3/2 of Si in ClH2Si, bonded to 2 H and Cl, and to N of the surface; its sort is unchecked against measurements", "r²SCAN": 101.71, "RPBE": 101.54, "PBEsol": 101.52}], "agreement": {"margin": 0.1, "all methods": {"on_each_member's_sign": {"agree": 2, "disagree": 0}, "on_each_pair's_order": {"agree": 1, "disagree": 0}}, "RPBE against r²SCAN": {"on_each_member's_sign": {"agree": 2, "disagree": 0}, "on_each_pair's_order": {"agree": 1, "disagree": 0}, "mean_difference": -0.225, "mean_absolute_difference_as_percent_of_the_mean_size": 0.2, "mean_absolute_difference_in_changes_between_members_as_percent_of_their_mean_size": 8.9}, "PBEsol against r²SCAN": {"on_each_member's_sign": {"agree": 2, "disagree": 0}, "on_each_pair's_order": {"agree": 1, "disagree": 0}, "mean_difference": -0.23, "mean_absolute_difference_as_percent_of_the_mean_size": 0.2, "mean_absolute_difference_in_changes_between_members_as_percent_of_their_mean_size": 6.5}}}, {"quantity": "Cl 2p3/2 binding energy from the Fermi level, in eV", "methods_and_checks": ["Plane-wave PAW DFT in VASP 6.6.1, as the difference of total energies with and without a core hole, corrected on a surface for the hole's periodic images. Each functional takes the same structure, which r²SCAN+rVV10 in our DFT code relaxed, mostly from a learned potential's proposal. Each element's binding energies are tied to one measured line, so the functionals' agreement on their size shows little, and it's their changes between members that test them. The runs have a frozen core, and on our test molecules r²SCAN's 2p shifts of Al, Si, P and S were on average 6 to 7% larger than all-electron PySCF's, by up to 0.6 eV, and some metals' were off by as large a share or more. A small shift whose initial- and final-state parts nearly cancel can be off by a larger one. A member with unlike atoms of an element gives the sort that its note names. Unless the quantity names an element, that atom can be of another element from one member to the next, as the one that binds comes first. Outside metals each face has its own zero, its vacuum level, so a change of binding energy between faces includes that of their potentials, and spectra wouldn't show it as it stands. Members can differ in their site and coverage, and their own records have the known errors."], "members": [{"member": "SiCl₄", "note": "2p3/2 of Cl in Cl3Si, bonded to Si; its sort is unchecked against measurements", "r²SCAN": 200.58, "RPBE": 200.41, "PBEsol": 200.43}, {"member": "SiH₂Cl₂", "note": "2p3/2 of Cl in ClH2Si, bonded to Si; its own record has a doubt; its sort is unchecked against measurements. With a hole in every cell the work function is under 2 eV, so the species probably draws too many electrons.", "r²SCAN": 200.4, "RPBE": 200.27, "PBEsol": 200.26}], "agreement": {"margin": 0.1, "all methods": {"on_each_member's_sign": {"agree": 2, "disagree": 0}, "on_each_pair's_order": {"agree": 1, "disagree": 0}}, "RPBE against r²SCAN": {"on_each_member's_sign": {"agree": 2, "disagree": 0}, "on_each_pair's_order": {"agree": 1, "disagree": 0}, "mean_difference": -0.15, "mean_absolute_difference_as_percent_of_the_mean_size": 0.1, "mean_absolute_difference_in_changes_between_members_as_percent_of_their_mean_size": 22.2}, "PBEsol against r²SCAN": {"on_each_member's_sign": {"agree": 2, "disagree": 0}, "on_each_pair's_order": {"agree": 1, "disagree": 0}, "mean_difference": -0.145, "mean_absolute_difference_as_percent_of_the_mean_size": 0.1, "mean_absolute_difference_in_changes_between_members_as_percent_of_their_mean_size": 5.6}}}, {"quantity": "shift from the substrate's own line, of a surface atom that the species has changed, in eV", "methods_and_checks": ["Plane-wave PAW DFT in VASP 6.6.1, as the difference of total energies with and without a core hole, corrected on a surface for the hole's periodic images. Each functional takes the same structure, which r²SCAN+rVV10 in our DFT code relaxed, mostly from a learned potential's proposal. Each element's binding energies are tied to one measured line, so the functionals' agreement on their size shows little, and it's their changes between members that test them. The runs have a frozen core, and on our test molecules r²SCAN's 2p shifts of Al, Si, P and S were on average 6 to 7% larger than all-electron PySCF's, by up to 0.6 eV, and some metals' were off by as large a share or more. A small shift whose initial- and final-state parts nearly cancel can be off by a larger one. A member with unlike atoms of an element gives the sort that its note names. Unless the quantity names an element, that atom can be of another element from one member to the next, as the one that binds comes first. Outside metals each face has its own zero, its vacuum level, so a change of binding energy between faces includes that of their potentials, and spectra wouldn't show it as it stands. Members can differ in their site and coverage, and their own records have the known errors."], "members": [{"member": "SiCl₄", "note": "1s of surface N bonded to 3 Ti, and to Si of the species; its sort is unchecked against measurements", "r²SCAN": -0.34, "RPBE": -0.39, "PBEsol": -0.4}, {"member": "SiH₂Cl₂", "note": "1s of surface N bonded to 3 Ti, and to Si of the species; its sort is unchecked against measurements", "r²SCAN": -0.63, "RPBE": -0.67, "PBEsol": -0.69}], "agreement": {"margin": 0.1, "all methods": {"on_each_member's_sign": {"agree": 2, "disagree": 0}, "on_each_pair's_order": {"agree": 1, "disagree": 0}}, "RPBE against r²SCAN": {"on_each_member's_sign": {"agree": 2, "disagree": 0}, "on_each_pair's_order": {"agree": 1, "disagree": 0}, "mean_difference": -0.045, "mean_absolute_difference_as_percent_of_the_mean_size": 9.3, "mean_absolute_difference_in_changes_between_members_as_percent_of_their_mean_size": 3.4}, "PBEsol against r²SCAN": {"on_each_member's_sign": {"agree": 2, "disagree": 0}, "on_each_pair's_order": {"agree": 1, "disagree": 0}, "mean_difference": -0.06, "mean_absolute_difference_as_percent_of_the_mean_size": 12.4, "mean_absolute_difference_in_changes_between_members_as_percent_of_their_mean_size": 0.0}}}]}